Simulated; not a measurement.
{"formula": "Sr2HgBi2", "space_group": "Cmc2_1", "property": "Bader charges", "method": {"name": "r²SCAN+rVV10, with Bader's analysis of the density", "program": "our DFT code", "known_error": "In our tests on over 100 crystals, our DFT code's and VASP's mean charges of an element differed by 0.01 e in the median, and by about 0.3 e at most, in perchlorates, where our DFT code's match a calculation with all the electrons."}, "notes": ["Sites are numbered by element in the order of the structure's list, and are given only where an element's atoms differ by 0.05 e or more.", "A Bader charge is not an oxidation state: in a salt it's usually smaller, and in an alloy it also counts how the atoms share the space.", "Our own script averages the atoms' charges, and gives any maximum of the density on a bond between two like atoms of a non-metal or metalloid to those atoms.", "Electrons between the atoms, as in an electride, count as an atom's unless the density has a maximum there.", "The values leave out spin–orbit coupling."], "caution": "The crystal's structure or ground state is in some doubt; see the notes after the results.", "structure": {"cell": {"a": 4.871, "b": 18.165, "c": 7.813}, "sites": [["Sr", "4a", 0, 0.0197, 0], ["Sr", "4a", 0, 0.2038, 0.3303], ["Hg", "4a", 0, 0.4089, 0.1667], ["Bi", "4a", 0, 0.1728, 0.77], ["Bi", "4a", 0, 0.4273, 0.7773]], "relaxed_in": "r²SCAN+rVV10", "starting_structure": "a calculated one, made by putting other elements into a structure from the Materials Project or the Crystallography Open Database and relaxing it with the learned potential PET-OMat"}, "values": {"mean_charges_e": {"Sr": 1.39, "Hg": -0.44, "Bi": -1.17}, "charges_of_unlike_sites_e": {"Bi1": -1.12, "Bi2": -1.21}, "mean_basin_volumes_Å3": {"Sr": 21.8, "Hg": 31.1, "Bi": 49.0}}, "ground_state": {"method": "r²SCAN+rVV10", "program": "our DFT code", "energy_above_hull_meV_per_atom": 11, "magnetic_order": "none"}, "notes_on_the_results": {"notes": ["The remaining notes are on the crystal's structure and ground state.", "The ground state's bands, in r²SCAN+rVV10, touch or overlap only slightly, and that functional can close a real gap.", "Spin–orbit coupling takes the ground state's density of states at the Fermi level from 0.00 to 0.03 per eV per atom."]}, "run_times": {"this_property": ["Our DFT code, r²SCAN+rVV10 single point with Bader charges (10 atoms, 320 k-points): 43 s on 16 vCPUs (Intel Xeon)."]}}